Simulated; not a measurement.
{"formula": "Fr3MoCl6", "space_group": "P-31c", "property": "magnetocrystalline anisotropy and orbital moments", "method": {"name": "r²SCAN with spin–orbit coupling, in the projected form, by second variation", "program": "dft", "known_error": "On insulators with first-row d³ or high-spin d⁵ ions in our tests, it missed the measured anisotropy by up to 0.35 meV per magnetic atom. On eight of those in the DFT code, second variation missed by up to 0.13 meV, which was half of that crystal's measured value, and gave the wrong sign for one with a tiny anisotropy. r²SCAN has no unique form for spins that can tilt. On 60 random magnets with small cells, in the DFT code but with older PAW data and coarser k-meshes, the spin–orbit part in its multicollinear form, which we trust less, differed from the projected form's by a median of 21%, and had the other sign for 6. In the projected form, second variation came within 10% of self-consistent runs for 56 of the 58 of those that had both."}, "notes": ["These values belong to the calculated collinear order, which may well not be the real one, and another order would have others.", "With so heavy an element, second variation can be a third off a self-consistent result.", "With 4d and 5d ions we have set three insulators against measurements, whose sizes are uncertain by a factor of two or three. For SrRu₂O₆ and NaOsO₃ r²SCAN gave the measured easy axis, but a smaller size, by up to about five times, or fifteen with canting left out. For (NH₄)₂ReF₆, with rubidium standing in for its ammonium, it gave about twice the size that a powder's susceptibility suggests, and the other sign.", "The anisotropy is for 0 K, and includes the dipolar energy. We haven't tested the orbital moments against measurements.", "The remaining notes are on the crystal's structure and ground state.", "Nearly all the compounds of Fr from which the hull is built are copies of like elements' compounds, so a missing competing phase is likelier than usual.", "r²SCAN+U+rVV10 can choose the wrong magnetic order, or give one to a crystal that really has none."], "caution": "Some of these results are doubtful; see the notes after them.", "structure": {"cell": {"a": 8.418, "c": 13.401}, "sites": [["Fr", "2a", 0, 0, 0.25], ["Fr", "4f", "1/3", "2/3", 0.5723], ["Mo", "2c", "1/3", "2/3", 0.25], ["Cl", "12i", 0.0967, 0.4218, 0.1426]], "relaxed_in": "r²SCAN+U+rVV10 (U = 2.7 eV on Mo)", "starting_structure": "a guess, made by putting other elements into another crystal's structure, with its cell estimated from like compounds, by learned potentials and a fit to DFT's volumes"}, "values": {"anisotropy_constant_MJ_per_m3": 0.046, "anisotropy_energy_meV_per_magnetic_atom": 0.12, "easy_axis": "c", "direction_is_clear_of_the_known_error": false, "spin_magnetisation_T": 0.09, "orbital_moments_μB": {"spins along c": {"Mo": -0.059, "Cl": 0.002}, "spins along [1 −1 0]": {"Mo": -0.058, "Cl": 0.002}}}, "ground_state": {"method": "r²SCAN+U+rVV10", "program": "dft", "energy_above_hull_meV_per_atom": 63, "magnetic_order": "ferromagnetic", "kind_of_order_is_decided_in_this_method": false}, "notes_on_the_results": {"notes": ["Spin–orbit coupling is added to the collinear state by second variation. In r²SCAN the spin moments within atomic spheres are Mo 2.11 μB. This calculation leaves out the U, so its moments and gap differ from the ground state's. Without spin–orbit coupling, and on a rough k-mesh, the gap is about 2.7 eV.", "The easy axis comes out as c. Spins at right angles to it, along [1 −1 0], cost 0.118 meV per magnetic atom more, so K = 0.046 MJ/m³. In our tests on insulators semilocal functionals have missed by as much as this K, so which direction is easiest is in some doubt.", "In meV per magnetic atom, the energy along [1 −1 0] less that along c is made of +0.118 from spin–orbit coupling in second variation and +0.000 from the dipolar fields between the atoms (without a sample's shape). Half the change in each element's spin–orbit energy is Fr +0.042, Mo +0.071, Cl +0.006. That splits what two elements cause together equally between them, and would add up to the first part if second order were exact.", "Orbital moments are means over a site's atoms, projected on orthogonalised (Löwdin) atomic orbitals, in second variation, and positive where parallel to the atom's spin.", "The anisotropy field 2|K|/M would be 1.36 T and the hardness 2.83, but no field, magnetic hardness or energy product is given as a value where μ₀M is under 0.2 T.", "The dipolar part is summed over the spin density of the run without spin–orbit coupling. It leaves out each atom's field on itself, taking an atom to be all the points that lie nearest to it.", "In its projected form, r²SCAN sees the spin density only along the direction that is being tested, so a tilt of the spins away from that direction has no exchange field.", "The finest k-mesh has 144 points, with a smearing of 0.05 eV. The directions are compared by their free energies at that smearing. The PAW data and the cutoff, of 495 eV, are the defaults of the DFT code.", "The remaining notes are on the crystal's structure and ground state.", "The magnetic order is undecided, since the lowest states are too close to rank with confidence. The spins lie 8.3 Å or more apart and hardly couple, so they would be paramagnetic at all but the lowest temperatures.", "The gap depends on the order: in r²SCAN+U+rVV10 and on the same k-points, another state, with opposed spins and no net moment, has a gap that is 0.06 eV wider.", "The gap in r²SCAN+U+rVV10 may be too narrow, but a U on Mo or W can also open a gap in a crystal that is really a metal."]}, "run_times": {"this_property": ["r²SCAN single point (20 atoms, 18 k-points, spin-polarised): 16 s on 8 vCPUs (Intel Xeon).", "NumPy and SciPy, dipolar sum over the spin density: 24 s on 8 vCPUs (Intel Xeon).", "r²SCAN single point with force-theorem magnetic anisotropy, continued from the converged state, 2 runs (20 atoms, 18 k-points, spin-polarised): 45 s and 1.7 min (144-point k-mesh for the non-self-consistent bands) on 8 vCPUs (Intel Xeon).", "Together these used 25 vCPU-minutes."]}}